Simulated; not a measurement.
{"formula": "Th2FeB10", "space_group": "Pbam", "property": "optical response and colour of a metal", "method": {"name": "r²SCAN", "program": "dft", "known_error": "In our tests on 21 metals, its reflectance near 633 nm missed the measured one by 4 percentage points in the median, but by 19 to 28 in copper, TiN and AuAl₂, and in an earlier test by 38 in VN."}, "notes": ["The spectrum is that of independent particles, without local fields or spin–orbit coupling. The free electrons' damping isn't calculated, but taken as 0.1 eV. The transitions between bands are smeared by 0.1 eV, and their lifetimes, which would smooth peaks and dips, are left out.", "A reflectance is a flat surface's at normal incidence, and the colour is that of its mirror reflection in daylight. They and ε are means over polarisations. The film is free-standing and has that mean ε, and the sunlight is AM1.5G. The sphere is far smaller than the wavelength, and a value for a range is a mean over photon energy.", "The lowest plasmon is taken as the first energy at which ε₁ rises through zero with an ε₂ under 2, or under 5 if that zero is sharp. The strongest peak of energy loss can lie far higher. Over 8 eV ε₁ often grazes zero, so the plasmon can be many eV wide, and another zero could have counted. Its energy hasn't been tested against measurement."], "structure": {"cell": {"a": 5.625, "b": 11.232, "c": 4.18}, "sites": [["Th", "4g", 0.2108, 0.3695, 0], ["Fe", "2b", 0, 0, 0.5], ["B", "4h", 0.0391, 0.1873, 0.5], ["B", "4h", 0.1274, 0.5399, 0.5], ["B", "4h", 0.1485, 0.6969, 0.5], ["B", "8i", 0.2045, 0.1135, 0.2009]], "relaxed_in": "r²SCAN", "starting_structure": "a measured one from the Crystallography Open Database"}, "values": {"unscreened_plasma_energy_of_free_electrons_eV": 3.26, "least_unscreened_plasma_energy_over_polarisations_eV": 2.76, "polarisation_of_plasmon_and_onset": "along c", "lowest_plasmon_eV": 18.15, "interband_onset_eV": null, "reflectance_percent": {"450 nm": 38, "550 nm": 40, "633 nm": 38, "650 nm": 38}, "permittivity_at_633_nm": {"ε1": 7.8, "ε2": 12}, "interband_ε2": {"0.5 eV": 36, "0.75 eV": 25, "1 eV": 20, "1.25 eV": 12, "1.5 eV": 10, "2 eV": 12, "3 eV": 12, "5 eV": 9.9}, "colour_CIELAB": {"L*": 69, "a*": -1, "b*": 1, "C*": 1}, "sunlight_absorbed_by_an_opaque_piece_percent": 54, "daylight_through_a_10_nm_film_percent": 35, "width_of_hyperbolic_range_eV": 0.0, "absorption_of_a_small_sphere_in_water_um2_per_um3": {"400 to 700 nm": 12, "700 to 1350 nm": 8.7}, "mean_interband_ε2_from_800_to_2500_nm": 19}, "ground_state": {"method": "r²SCAN", "program": "dft", "energy_above_hull_meV_per_atom": 0, "magnetic_order": "none"}, "notes_on_the_results": {"notes": ["The free electrons' plasma energy is 3.26 eV (3.0 along a, 2.8 along b and 3.9 along c). The plasmon is given for light polarised along c, where the crystal conducts best. That polarisation's ε₁ first rises through zero at 1.51 eV, but with an ε₂ of 5.8 that is too damped to count as a plasmon. The lowest zero that is sharp, or has little loss, is the plasmon at 18.15 eV.", "Up to 8 eV, the mean ε₂ of the transitions between bands has a local peak of 13 at 3.3 eV. For light polarised along c, the ε₂ of the transitions between bands is already over 1 at 0.3 eV, the lowest energy that is looked at, so no onset is given. A clear window, in which it stays under 1 just above the plasmon, is looked for only where the plasmon lies under 5 eV.", "At 633 nm, by axis, ε is 8.4 + 15i along a, 8.5 + 14i along b and 6.6 + 6.4i along c. Depending on the polarisation, it reflects 43% along a, 42% along b and 29% along c, a contrast of 14 points.", "Between 0.5 and 5 eV, a small sphere of it in water absorbs with its most prominent peak at 1.39 eV, where its cross-section for each volume is 13 μm² per μm³ and ε is −2.9 + 6.2i for the polarisation that absorbs most. By 5 eV that cross-section has risen further, to 42. The sphere's plasmon needs ε₁ near −3.5 and a small ε₂.", "From 0.53 eV to 1.51 eV, ε₁ is negative for one polarisation and positive for another, and that is the widest of several such stretches. But to count as hyperbolic it has to be larger in size than ε₂ in both, and no such range is 0.05 eV wide. Within that stretch it comes nearest at 1.37 eV, where ε is 6.2 + 13i along a, 7.2 + 13i along b and −3.5 + 6.3i along c."]}, "run_times": {"this_property": ["r²SCAN single point with independent-particle optics (26 atoms, 216 k-points, 147 empty bands): 12 min on 16 vCPUs (AMD EPYC)."]}}